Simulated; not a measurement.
{"formula": "K2GeS6O21", "space_group": "P-3", "property": "Bader charges", "method": {"name": "r²SCAN, with Bader's analysis of the density", "program": "our DFT code", "known_error": "In our tests on over 100 crystals, our DFT code's and VASP's mean charges of an element differed by 0.01 e in the median, and by about 0.3 e at most, in perchlorates, where our DFT code's match a calculation with all the electrons."}, "notes": ["Sites are numbered by element in the order of the structure's list, and are given only where an element's atoms differ by 0.05 e or more.", "A Bader charge is not an oxidation state: in a salt it's usually smaller, and in an alloy it also counts how the atoms share the space.", "Our own script averages the atoms' charges, and gives any maximum of the density on a bond between two like atoms of a non-metal or metalloid to those atoms.", "The remaining notes are on the crystal's structure and ground state.", "The gap in r²SCAN is typically 20 to 30% too narrow, by our tests."], "values": {"mean_charges_e": {"K": 0.93, "Ge": 2.67, "S": 3.98, "O": -1.35}, "charges_of_unlike_sites_e": {"O1": -1.28, "O2": -1.36, "O3": -1.37, "O4": -1.35, "O5": -1.36, "O6": -1.37, "O7": -1.37}, "mean_basin_volumes_Å3": {"K": 20.5, "Ge": 5.9, "S": 3.9, "O": 16.8}}, "structure": {"cell": {"a": 9.631, "c": 10.857}, "sites": [["K", "2d", "1/3", "2/3", 0.0552], ["K", "2d", "1/3", "2/3", 0.6276], ["Ge", "2c", 0, 0, 0.2555], ["S", "6g", 0.0726, 0.3371, 0.8403], ["S", "6g", 0.1645, 0.815, 0.3463], ["O", "6g", 0.0056, 0.336, 0.7008], ["O", "6g", 0.0266, 0.6437, 0.0725], ["O", "6g", 0.0531, 0.1723, 0.8518], ["O", "6g", 0.0532, 0.1757, 0.3595], ["O", "6g", 0.1499, 0.4315, 0.253], ["O", "6g", 0.1845, 0.7656, 0.4652], ["O", "6g", 0.2228, 0.7634, 0.83]], "relaxed_in": "r²SCAN", "starting_structure": "a calculated one from the Materials Project"}, "ground_state": {"method": "r²SCAN", "program": "our DFT code", "energy_above_hull_meV_per_atom": 0, "magnetic_order": "none"}, "notes_on_the_results": {"notes": ["The basins leave out 3% of the cell, where the density is under 0.001 electrons per bohr³."]}, "run_times": {"this_property": ["Our DFT code, r²SCAN single point with Bader charges (60 atoms, 4×4×4 k-mesh): 40 s on 16 vCPUs (AMD EPYC)."]}}